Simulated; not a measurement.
{"formula": "YCu3Ti4O12", "space_group": "Im-3", "property": "magnetic ground state among collinear orders", "method": {"name": "r²SCAN+U (U = 1.4 eV on Ti)", "program": "dft", "known_error": "On oxides and halides with a U in our tests, it told rightly whether a magnet has a net moment or is an antiferromagnet in 158 of 184, missed measured ordered moments by 0.3 μB on average, and gave an order to 10 of 11 that really have none. Its competing phases and elements may have used any of our builds. Put on one zero, their energies agreed within 0.13 meV per atom in nine of ten, but about one magnetic run in fifty ended in another state."}, "notes": ["The moments are spins alone, and a site's is that within a sphere whose radius is about 0.4 of its atom's shortest bond.", "r²SCAN binds monovalent Cu in oxides too weakly against divalent Cu and the metal, by about 0.1 eV for each Cu atom in our test against measurement. So it makes Cu₂O unstable against CuO and Cu, though the real one is stable."], "caution": "Some of these results are doubtful; see the notes after them.", "values": {"magnetic_order": "ferromagnetic", "kind_of_order_is_decided_in_this_method": false, "net_moment_μB_per_formula_unit": 2.0, "magnetisation_T": 0.11, "site_moments_μB": {"Cu": 0.49, "O": 0.05}, "spin_polarisation_at_fermi_level_percent": -100, "whole_band_gap_of_the_insulating_spin_eV": 1.59, "list_of_orders": [{"order": "parallel spins", "energy_meV_per_magnetic_atom": 0}, {"order": "spins opposed in 2/3 of the Cu–Cu pairs at 3.71 Å and 2/3 at 5.24 Å", "energy_meV_per_magnetic_atom": 1.9}, {"order": "spins opposed in 1/6 of the Cu–Cu pairs at 3.71 Å and 1/3 at 5.24 Å", "energy_meV_per_magnetic_atom": 12.9}, {"order": "spins opposed in all of the Cu–Cu pairs at 3.71 Å and none at 5.24 Å", "energy_meV_per_magnetic_atom": 15.8}]}, "structure": {"cell": {"a": 7.413}, "sites": [["Y", "2a", 0, 0, 0], ["Cu", "6b", 0, 0.5, 0.5], ["Ti", "8c", 0.25, 0.25, 0.25], ["O", "24g", 0, 0.1763, 0.2962]], "relaxed_in": "r²SCAN+U (U = 1.4 eV on Ti)", "starting_structure": "a calculated one from the Materials Project"}, "ground_state": {"method": "r²SCAN+U", "program": "dft", "energy_above_hull_meV_per_atom": 35}, "notes_on_the_results": {"notes": ["By their coarse meshes of k-points, the list's energies can be several meV off.", "The polarisation is averaged over about 0.1 eV, and is negative since it favours the minority spin.", "The magnetic order is undecided, since the lowest states are too close to rank with confidence. One of them has a net moment of 0.7 μB per formula unit, and the values are for another.", "This is the lowest state found from ten collinear starts. The list's distances and energies, per Cu, are from rougher runs with fewer k-points, on the structure relaxed from parallel spins. With the full k-points, and relaxed only where that promised a gain, the best other state lies 1.8 meV per Cu higher. The list leaves out further states, from +17.1 up.", "The ground state's Fermi level lies about 0.3 eV above a gap of about 0.7 eV, with 1 electron between them for every 20 atoms. It is a half-metal, with its gap in the majority spin.", "The crystal comes out as a metal with its U, which suits insulators: a U favours moments, and an order of charges or orbitals that would open a gap can be missed."]}}